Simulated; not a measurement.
{"formula": "Rb4PdP2S8", "space_group": "P-1", "property": "relaxed structure and formation energy", "method": {"name": "r²SCAN+rVV10", "program": "dft"}, "notes": ["The hull is built from a list of measured and predicted phases of these elements, in the same method. Most of those were relaxed by a learned potential and then loosely by DFT, which in a few left the potential's cell as it was.", "In our tests the cohesive energies of 22 transition metals missed by 0.4 eV per atom on average, and a compound carries its elements' errors in proportion.", "A label such as Rb1 counts that element's sites, in the structure's order.", "Our list of phases has no other structure of this formula, so none was compared.", "The gap in r²SCAN+rVV10 is typically 20 to 30% too narrow, by our tests."], "structure": {"cell": {"a": 6.633, "b": 7.009, "c": 9.164, "alpha": 88.41, "beta": 75.22, "gamma": 82.86}, "sites": [["Rb", "2i", 0.2858, 0.7621, 0.4904], ["Rb", "2i", 0.2986, 0.309, 0.1239], ["Pd", "1a", 0, 0, 0], ["P", "2i", 0.1593, 0.2626, 0.728], ["S", "2i", 0.1448, 0.7985, 0.1651], ["S", "2i", 0.2264, 0.5089, 0.8005], ["S", "2i", 0.2155, 0.2518, 0.5019], ["S", "2i", 0.313, 0.0243, 0.8149]], "relaxed_in": "r²SCAN+rVV10", "before_relaxation": {"source": "a calculated one from the Open Quantum Materials Database", "space_group": "P-1", "cell": {"a": 6.693, "b": 7.144, "c": 9.357, "alpha": 87.45, "beta": 80.96, "gamma": 85.18}, "sites": [["Rb", "2i", 0.256, 0.7781, 0.52], ["Rb", "2i", 0.2902, 0.3309, 0.1434], ["Pd", "1a", 0, 0, 0], ["P", "2i", 0.1709, 0.2652, 0.7422], ["S", "2i", 0.1263, 0.8068, 0.1819], ["S", "2i", 0.2238, 0.5147, 0.8162], ["S", "2i", 0.2358, 0.2569, 0.5229], ["S", "2i", 0.3134, 0.0401, 0.8494]]}}, "values": {"formation_energy_eV_per_atom": -1.006, "energy_above_hull_meV_per_atom": 0, "cohesive_energy_eV_per_atom": 3.64, "band_gap_eV": 1.94, "gap_is_direct": false, "least_direct_gap_eV": 2.03, "density_g_per_cm3": 3.11, "volume_Å3_per_atom": 27.25, "magnetic_order": "none", "dimensions_of_bonding": 3, "is_polar": false, "nearest_neighbours_Å": {"P–S": 2.01, "Pd–S": 2.34, "Rb–S": 3.27}, "neighbours": {"Rb1": "9 S at 3.27 to 3.94 Å [1 more S at 4.62 Å]", "Rb2": "9 S at 3.36 to 3.95 Å and 1 Pd at 3.50 Å [1 more S at 4.57 Å]", "Pd": "4 S at 2.34 Å [PdS₄ square, angles 83 to 97°]", "P": "4 S (2 at 2.01, 1 at 2.09 and 1 at 2.10 Å)", "S1 and S4": "1 P at 2.09 to 2.10 Å, 1 Pd at 2.34 Å (P–S–Pd 88°) and 4 Rb at 3.34 to 3.95 Å", "S2 and S3": "1 P at 2.01 Å and 5 Rb at 3.27 to 3.94 Å"}, "shortest_distances_of_other_pairs_Å": {"Rb–P": 3.7}, "lowest_mixture_of_other_formulas": [{"formula": "Rb3PS4", "space_group": "Pnma", "share_of_atoms": 0.533, "formation_energy_eV_per_atom": -1.205, "structure_is_from": "the Materials Project"}, {"formula": "RbPdPS4", "space_group": "I4/mcm", "share_of_atoms": 0.467, "formation_energy_eV_per_atom": -0.727, "structure_is_from": "OQMD"}], "energy_above_that_mixture_meV_per_atom": -24}, "notes_on_the_results": {"notes": ["DFT reaches this structure both by itself and after a learned potential has taken the relaxation's first steps. No distortion of lower symmetry was looked for, except any that an order of spins or orbitals brings, so the crystal may be unstable against one.", "Through its 4 S, Pd shares edges with 2 P. Through its 4 S, P shares an edge with 1 Pd. That count leaves out Rb.", "The formation energy is relative to bcc Rb, fcc Pd (ferromagnetic in r²SCAN+rVV10, unlike the real metal; the moments lower that metal by about 10 meV per Pd atom), black P (measured enthalpies usually start from red P or else from white P, which lies higher) and orthorhombic S₈.", "No moments survive from a start with parallel spins.", "The band gap is indirect, from Γ to a point near k = (0.38, 0.31, −0.17). The least direct gap lies at the zone-boundary point k = (0.5, 0.5, 0). Here k is in the reciprocal axes of the conventional cell."], "on_the_method": {"known_error": "On compounds with a large volume per atom in our tests, it missed measured formation enthalpies by 0.06 eV per atom and volumes by 1.7% on average. Its competing phases and elements may have used any of our builds. Put on one zero, their energies agreed within 0.13 meV per atom in nine of ten, but about one magnetic run in fifty ended in another state."}}, "run_times": {"relaxation_and_ground_state": ["The learned potential PET-MAD, first guess at the structure, which DFT may not use (15 atoms): 18 s on 4 vCPUs (AMD EPYC).", "r²SCAN+rVV10 single point, 3 runs (15 atoms): from 6 s (24 k-points, spin-polarised) to 19 s (112 k-points) on 16 vCPUs, summing to 35 s.", "r²SCAN+rVV10 relaxation, 3 runs (15 atoms): from 6 s (18 k-points, 2 steps) to 12 s (24 k-points, 6 steps) on 16 vCPUs (AMD EPYC), summing to 29 s.", "r²SCAN+rVV10 single point with band energies, 2 runs (15 atoms, 24 k-points): 7 s (bands at 105 k-points) and 10 s (bands at 51 k-points) on 16 vCPUs (AMD EPYC).", "Together these used 23 vCPU-minutes."]}}